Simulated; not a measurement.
{"formula": "GaAl7N8", "space_group": "Cm", "property": "second-order optical susceptibility", "method": {"name": "r²SCAN perturbation theory to third order, for the electrons at low frequency with the ions held", "program": "The DFT code for the response for the crystal's structure, with our own scripts for the figures over directions", "known_error": "In our tests on 17 crystals with gaps over 1.5 eV in r²SCAN, a main entry was typically 15% from the one measured with infrared light and at worst 3 times it, in NaNO₂, and small entries were far rougher."}, "notes": ["The response has local fields but no excitons, and keeps r²SCAN's own gap, which is about 4.5 eV on its k-mesh, though a mesh can miss the band edges.", "d is half of χ⁽²⁾, in Voigt's notation with x along a, y along b and z normal to both. Symmetry, and Kleinman's at low frequency, gives the entries that aren't listed, and all change sign in the inverted crystal.", "A powder's d is Kurtz and Perry's root mean square over orientations, which ignores phase matching. The largest d is a size, without its sign.", "Miller's ratio is the powder's d over the cube of the mean linear susceptibility.", "The remaining notes are on the crystal's structure and ground state.", "The gap in r²SCAN is typically 20 to 30% too narrow, by our tests."], "structure": {"cell": {"a": 10.018, "b": 6.231, "c": 7.364, "beta": 132.88}, "sites": [["Ga", "2a", 0, 0, 0], ["Al", "2a", 0.0854, 0, 0.6667], ["Al", "2a", 0.5012, 0, 0.0005], ["Al", "2a", 0.5827, 0, 0.666], ["Al", "4b", 0.2511, 0.2502, 0.5007], ["Al", "4b", 0.3348, 0.2494, 0.1681], ["N", "2a", 0.3109, 0, 0.0007], ["N", "2a", 0.3929, 0, 0.6667], ["N", "2a", 0.8053, 0, 1], ["N", "2a", 0.8928, 0, 0.6602], ["N", "4b", 0.0613, 0.2506, 0.5007], ["N", "4b", 0.1471, 0.2547, 0.1709]], "relaxed_in": "r²SCAN", "starting_structure": "an ordered model of a disordered alloy, made by putting other elements into a structure from the Materials Project or the Crystallography Open Database and relaxing it with the learned potential PET-OMat"}, "values": {"powder_d_pm_per_V": 1.21, "largest_d_with_pump_and_harmonic_polarised_alike_pm_per_V": 2.49, "light_polarised_for_that_d": "along a", "d_pm_per_V": {"d11": 2.49, "d32": 0.34, "d13": 0.32, "d33": -0.31, "d12": 0.3, "d31": 0.01}, "refractive_indices_for_light_polarised": {"along b": 2.076, "at θ = 0° from z and φ = 0° from x": 2.076, "along a": 2.119}, "miller_ratio_pm_per_V": 0.032}, "ground_state": {"method": "r²SCAN", "program": "dft", "energy_above_hull_meV_per_atom": 3, "magnetic_order": "none"}, "notes_on_the_results": {"notes": ["The structure was relaxed with older ones."]}, "run_times": {"this_property": ["r²SCAN DFPT Raman tensors and χ⁽²⁾ with their ground state (16 atoms, 3×3×3 k-mesh, further k-points of its own for the field's response): 5.1 min on 16 vCPUs (Intel Xeon)."]}}